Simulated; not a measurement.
{"formula": "CrPdAs", "space_group": "P-62m", "property": "orbital make-up of the electronic states", "method": {"name": "r²SCAN, with Löwdin's projections of the states", "program": "our DFT code", "known_error": "In our tests on 61 crystals, our DFT code and VASP agreed within 0.05 eV on a centre and 1 point on a share nine times in ten, but another choice of orbitals often changes a share by 10 to 60% of itself, and typically moves a centre by 0.1 eV, or by 0.3 for an early metal's d and 0.7 for a metal's p."}, "notes": ["Our DFT code projects the states on free atoms' orbitals, made orthogonal by Löwdin's method, and our own script averages over energy, so counts and shares are approximate.", "A shell's centre is the mean energy of the middle 80% of its filled states, over all its element's atoms, and its marks are the means around their 10% and 90% points. Its count includes its share of the bonds, so a formally empty shell has one too.", "Energies are from the Fermi level, and states are counted down to −12 eV, or −17 for Cr 3d, As 4s and As 4p. A shell may have gaps between its marks, so its centre is a mean and needn't be a level. Weight in a distant band can pull a mark far out, and the centre too.", "Densities of states are of both spins, and are converged to about 5%, except beside narrow peaks and in dips. Those at the Fermi level are averaged over about 0.1 eV, so beside a steep edge they take in its tail.", "The rest of the states lies in shells that aren't named, such as most elements' outer s, or in no orbital, as between the atoms. Most metals' empty p shells aren't projected on, so their neighbours' counts and shares take in part of that weight.", "The remaining notes are on the crystal's structure and ground state.", "r²SCAN puts the magnetic metals Cr, Fe and Co too low in energy beside many of their compounds, so one that has been made can seem unstable, most of all where that element is among its competing phases.", "r²SCAN can give a metal moments that are too large, or that the real one lacks, and can choose the wrong order.", "r²SCAN's large moments on Cr made several metals' volumes over 5% too large in our tests."], "values": {"filled_shells": {"Cr 3d": {"electrons_per_atom": 5.0, "centre_eV": -2.19, "lower_mark_eV": -5.0, "upper_mark_eV": -0.8}, "Pd 4d": {"electrons_per_atom": 9.3, "centre_eV": -3.11, "lower_mark_eV": -5.1, "upper_mark_eV": -1.4}, "As 4s": {"electrons_per_atom": 1.6, "centre_eV": -12.1, "lower_mark_eV": -13.0, "upper_mark_eV": -6.8}, "As 4p": {"electrons_per_atom": 3.7, "centre_eV": -4.4, "lower_mark_eV": -6.3, "upper_mark_eV": -1.2}}, "states_at_the_fermi_level_per_eV_per_atom": 0.13, "mean_states_per_eV_per_atom_in_ranges_from_the_fermi_level": {"−1.5 to 0 eV": 0.79, "−0.3 to 0 eV": 0.16, "0 to 0.3 eV": 0.17, "0 to 1.5 eV": 0.51}, "shares_at_the_fermi_level_percent": {"Cr 3d": 49, "As 4p": 21, "Pd 4d": 18, "As 4s": 6, "the rest": 7}, "states_at_the_fermi_level_per_eV_per_atom_of_its_element": {"Cr 3d": 0.19, "Pd 4d": 0.069, "As 4s": 0.022, "As 4p": 0.081}}, "structure": {"cell": {"a": 6.629, "c": 3.684}, "sites": [["Cr", "3f", 0.2707, 0, 0], ["Pd", "3g", 0.6146, 0, 0.5], ["As", "1b", 0, 0, 0.5], ["As", "2c", "1/3", "2/3", 0]], "relaxed_in": "r²SCAN", "starting_structure": "a calculated one from the Open Quantum Materials Database"}, "ground_state": {"method": "r²SCAN", "program": "our DFT code", "energy_above_hull_meV_per_atom": 63, "magnetic_order": "ferromagnetic"}, "notes_on_the_results": {"notes": ["Within 1.5 eV of the Fermi level the density of states, per eV and atom and averaged over about 0.1 eV, is highest (1.51) at −1.45 eV. It stays above half of that from −2.68 to −0.68 eV, which reaches beyond those 1.5 eV. Within 1.5 eV of the Fermi level it is lowest (0.12) at −0.05 eV.", "The remaining notes are on the crystal's structure and ground state.", "Another structure of this formula, one from the Materials Project in space group P-62m too but with its atoms arranged differently, lies 62 meV per atom below the crystal."]}, "run_times": {"this_property": ["Our DFT code, r²SCAN single point with density of states (9 atoms, 360 k-points, 2,592-point k-mesh for the density of states, spin-polarised): 51 s on 16 vCPUs (Intel Xeon)."]}}